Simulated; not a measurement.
{"conductor": "CoSi (B20)", "space_group": "P2_13 (198)", "shape": "a free-standing (111) film whose faces are the two unlike sides of one cut, with the upper ending in Co that, as cut, lies 0.71 Å above the next layer, of Si", "atoms_in_the_bare_cut's_repeat": "Co12Si12", "cover_on_the_upper_face": "N", "nominal_thickness_nm_at_r²SCAN's_lattice": 0.76, "series": ["The (111) films of CoSi (B20) whose faces are the two unlike sides of one cut, with the upper ending in Co that, as cut, lies 0.71 Å above the next layer, of Si, with N on the upper face", "Covers on the 0.76 nm (111) film of CoSi (B20) whose faces are the two unlike sides of one cut, with the upper ending in Co that, as cut, lies 0.71 Å above the next layer, of Si"], "about": "The ballistic conductance counts the channels that are open along the current, with the atoms at rest. It's the most that this perfect periodic structure could pass, with ideal contacts, and isn't a resistivity: a real line conducts far less once it's longer than a mean free path, and roughness can scatter its surface's states most.", "method": "Plane-wave PAW DFT in VASP, in r²SCAN, PBEsol and RPBE, at 450 eV, with the datasets N, Si and Co, about 13 Å of vacuum and no dipole correction. The structure is r²SCAN's, and in PBEsol and RPBE it's scaled evenly to that method's own bulk volume, without being relaxed again. The self-consistent run, which gives the work function, has a Gaussian smearing of 0.06 eV, and k-points that span 60 Å or more. In its fixed potential we took the bands and their slopes at 68 k-points in r²SCAN. Our own script then continued each level linearly across its cell of that mesh, found the chemical potential at 300 K, and averaged the number of open channels over the electrons' energies. The bulk's values are calculated likewise, along the same direction. The nominal thickness is that of a layer that holds the conductor's atoms at the bulk's mean volume for an atom. The adsorption energy is over the bare film and half of a molecule of N2, at 0 K and with no zero-point energy, so a negative one binds. 1 fΩ m² is 10⁻¹⁵ Ω m², and one quantum is 77.5 µS.", "structure_found_by": "It's a flat cut through the crystal. It keeps r²SCAN's bulk lattice along its plane, in the shortest repeat. PBEsol relaxed all its atoms, both as cut and from a shaken start with no symmetry. The shaken one ended no lower, to within 8 meV, so r²SCAN then relaxed the other. Longer repeats and other packings weren't searched, so it needn't be the lowest form, and a real film might reconstruct or break up. One N atom in each repeat was then set on the upper face at 6 places in turn, and the whole film was shaken and relaxed in PBEsol. Those ended up to 1.95 eV apart, and r²SCAN relaxed the lowest, in any symmetry that it nearly had and that cost it no energy. It did the same for the next that was over 0.02 eV higher, and this is the lower of the two. Other coverages, other orders and starts beneath the face weren't tried. The cover has one atom in each repeat of the bare film, or 3.0 per nm². It's perfectly ordered, so it changes the bands but scatters nothing. Its atoms lie 6.2 Å apart, in rows that are 5.4 Å apart and run at 60° to [10-1] and 30° to [1-21]. r²SCAN's relaxation has 0.1 eV of smearing, and k-points that span 40 Å or more. With those it also tried a start with parallel moments and one with mixed signs. The cell is 0.904 eV lower with moments, so it was relaxed again with them, and the other methods start from those. Each method's final run also started from larger moments, whose state is taken, with no further relaxation, if it's over 3 meV lower. Another magnetic order may be lower still. The bare film, with which it's compared, is magnetic.", "tests": "Our sums gave free electrons' exact conductance within 1% in one, two and three dimensions, but they can miscount at a node or a small gap, usually upwards, unless the mesh there is very fine. Several metals' bulk conductances are within about 1% of those that a second code, our DFT code, gave by another method, and CoSi's and CuAl2's within 3%. A finer mesh moved most tested bulks' by at most about 1%. In seven films, of Cu, Ru, Mo, NiAl, MoP, CoSi and NbAs, a cutoff of 600 eV, 5 Å more vacuum, denser k-points or a finer mesh for the bands moved r²SCAN's conductance by at most 1.1%, its excess energy by 0.4% and its work function by 0.03 eV (0.7%). ", "lab_check": "The conductance hasn't been checked against measurements. The work functions missed our check, on 24 clean faces of ten elements, in films of 1.5 nm or more, against Derry, Kern and Worth's recommended values (as arXiv:1902.07811 quotes them). On average r²SCAN's were 0.28 eV (5.9%) off, PBEsol's 0.20 eV (4.2%) and RPBE's 0.41 eV (8.7%), mostly too low, where our mark was 5%. Their changes between faces were 38 to 43% off, against a mark of 35%, though about 89% had the right sign.", "doubts": ["Some of these results are doubtful; see the notes after them."], "results": {"r²SCAN": {"ballistic_conductance_along": {"[10-1]": {"in_quanta_of_2e2_over_h_per_nm_of_width": 2.18, "per_area_of_the_cross_section_per_fOhm_m2": 0.222, "the_bulk's_per_fOhm_m2": 0.0659, "over_the_bulk's": 3.37, "over_the_bare_film's": 1.21, "quanta_with_the_chemical_potential_shifted_by_eV": {"-0.2": 1.83, "-0.1": 1.18, "+0.1": 1.47, "+0.2": 1.25}, "percent_in_the_up_spin": 73}, "[1-21]": {"in_quanta_of_2e2_over_h_per_nm_of_width": 2.18, "per_area_of_the_cross_section_per_fOhm_m2": 0.223, "the_bulk's_per_fOhm_m2": 0.0665, "over_the_bulk's": 3.35, "over_the_bare_film's": 1.23, "quanta_with_the_chemical_potential_shifted_by_eV": {"-0.2": 1.83, "-0.1": 1.18, "+0.1": 1.47, "+0.2": 1.26}, "percent_in_the_up_spin": 73}}, "density_of_states_at_the_chemical_potential_per_eV_and_atom_of_the_conductor": 0.325, "the_bulk's_density_of_states": 0.141, "mean_of_the_two_faces'_work_functions_eV": 5.15, "adsorption_energy_eV_per_atom": -0.54, "moments_in_the_atoms'_spheres_muB": {"least": -0.04, "most": 1.04, "sum": 8.75}}, "PBEsol": {"lengths_scaled_by": 1.0007, "ballistic_conductance_along": {"[10-1]": {"in_quanta_of_2e2_over_h_per_nm_of_width": 2.6, "per_area_of_the_cross_section_per_fOhm_m2": 0.265, "the_bulk's_per_fOhm_m2": 0.0761, "over_the_bulk's": 3.48, "over_the_bare_film's": 0.943, "quanta_with_the_chemical_potential_shifted_by_eV": {"-0.2": 2.46, "-0.1": 2.58, "+0.1": 2.36, "+0.2": 2.05}, "percent_in_the_up_spin": 59}, "[1-21]": {"in_quanta_of_2e2_over_h_per_nm_of_width": 2.63, "per_area_of_the_cross_section_per_fOhm_m2": 0.268, "the_bulk's_per_fOhm_m2": 0.0768, "over_the_bulk's": 3.49, "over_the_bare_film's": 0.943, "quanta_with_the_chemical_potential_shifted_by_eV": {"-0.2": 2.47, "-0.1": 2.6, "+0.1": 2.39, "+0.2": 2.07}, "percent_in_the_up_spin": 60}}, "density_of_states_at_the_chemical_potential_per_eV_and_atom_of_the_conductor": 0.753, "the_bulk's_density_of_states": 0.159, "mean_of_the_two_faces'_work_functions_eV": 5.21, "adsorption_energy_eV_per_atom": -0.3, "moments_in_the_atoms'_spheres_muB": {"least": -0.23, "most": 0.41, "sum": 0.73}}, "RPBE": {"lengths_scaled_by": 1.0161, "ballistic_conductance_along": {"[10-1]": {"in_quanta_of_2e2_over_h_per_nm_of_width": 1.93, "per_area_of_the_cross_section_per_fOhm_m2": 0.194, "the_bulk's_per_fOhm_m2": 0.0755, "over_the_bulk's": 2.57, "over_the_bare_film's": 0.724, "quanta_with_the_chemical_potential_shifted_by_eV": {"-0.2": 1.56, "-0.1": 2.01, "+0.1": 2.67, "+0.2": 2.13}, "percent_in_the_up_spin": 49}, "[1-21]": {"in_quanta_of_2e2_over_h_per_nm_of_width": 1.93, "per_area_of_the_cross_section_per_fOhm_m2": 0.194, "the_bulk's_per_fOhm_m2": 0.0762, "over_the_bulk's": 2.55, "over_the_bare_film's": 0.73, "quanta_with_the_chemical_potential_shifted_by_eV": {"-0.2": 1.57, "-0.1": 2.06, "+0.1": 2.68, "+0.2": 2.14}, "percent_in_the_up_spin": 48}}, "density_of_states_at_the_chemical_potential_per_eV_and_atom_of_the_conductor": 0.706, "the_bulk's_density_of_states": 0.172, "mean_of_the_two_faces'_work_functions_eV": 5.01, "adsorption_energy_eV_per_atom": 0.03, "moments_in_the_atoms'_spheres_muB": {"least": -0.02, "most": 0.69, "sum": 5.37}}, "PBEsol+SOC": {"no_result": "It's magnetic in PBEsol, and we added spin–orbit coupling only where there are no moments."}}, "agreement_on_the_conductance_per_area": {"[10-1]": {"range_across_methods_as_percent_of_their_mean": 31, "it_is": "above the bulk's in every method"}, "[1-21]": {"range_across_methods_as_percent_of_their_mean": 32, "it_is": "above the bulk's in every method"}}, "inside_the_film": {"about": "In r²SCAN. The shares of the conductance along [10-1] weigh each state by its projections on the atoms' spheres, which favour d orbitals.", "layers": 12, "spacings_of_the_top_layers_in_the_bulk_and_here_A": [[0.71, 0.244], [0.764, 0.977], [0.819, 0.881]], "the_cover": {"atoms_per_nm2": 3.0, "height_over_the_conductor's_highest_atom_A": 0.75, "bonds_within_1.25_times_its_shortest_A": {"Si": [1.81, 1.81, 1.81]}, "percent_of_the_conductance": 2.0}, "percent_of_the_conductance_by_layer_from_the_top": [["Co", 12.2], ["Si3", 3.2], ["Co3", 23.5], ["Si", 0.8], ["Co", 6.4], ["Si3", 2.4], ["Co3", 18.5], ["Si", 0.8], ["Co", 5.0], ["Si3", 2.8], ["Co3", 20.1], ["Si", 2.3]]}, "structure_in_r²SCAN": {"repeat_A": [[6.1989, 0.0, 0.0], [3.0995, 5.3684, 0.0]], "currents'_directions": {"[10-1]": [1.0, 0.0, 0.0], "[1-21]": [0.0, -1.0, 0.0]}, "atoms_A": [["Si", 6.202, 3.585, 7.51], ["Co", 2.488, 0.403, 8.413], ["Co", 4.617, 1.96, 8.413], ["Co", 2.204, 3.025, 8.413], ["Si", 6.746, 1.458, 8.867], ["Si", 7.772, 5.12, 8.867], ["Si", 4.088, 4.177, 8.867], ["Co", 6.202, 3.585, 9.852], ["Si", 3.103, 1.796, 10.069], ["Co", 2.423, 4.0, 10.84], ["Co", 1.533, 0.105, 10.84], ["Co", 5.352, 1.282, 10.84], ["Si", 6.777, 5.051, 11.632], ["Si", 4.646, 3.35, 11.632], ["Si", 7.184, 2.355, 11.632], ["Co", 3.103, 1.796, 12.325], ["Si", 0.003, 0.006, 12.524], ["Co", 5.563, 2.254, 13.404], ["Co", 7.675, 3.697, 13.404], ["Co", 5.369, 4.804, 13.404], ["Si", 3.615, 3.215, 14.381], ["Si", 1.618, 1.53, 14.381], ["Si", 4.075, 0.642, 14.381], ["Co", 0.003, 0.006, 14.625], ["N", 3.103, 1.796, 15.38]], "their_moments_muB": [0.01, 0.8, 0.8, 0.8, -0.04, -0.04, -0.04, 0.82, -0.02, 0.62, 0.62, 0.62, -0.01, -0.01, -0.01, 0.8, -0.03, 1.04, 1.04, 1.04, -0.02, -0.02, -0.02, -0.02, -0.04]}, "notes_on_the_results": {"doubts": ["It has moments in r²SCAN, unlike the bulk in these runs. r²SCAN tends to overestimate a metal's moments, so they may be too large or spurious.", "The methods differ by over half on the largest moment, which is part of their spread."]}, "run_times": ["r²SCAN relaxation of a bulk crystal, in VASP, 2 runs (8 atoms): 38 to 70 s each on 16 vCPUs (AMD EPYC).", "r²SCAN bands of a bulk crystal, in VASP (8 atoms): 986 s on 32 vCPUs (Intel Xeon).", "PBEsol relaxation of a bulk crystal, in VASP, 2 runs (8 atoms): 15 to 37 s each on 16 vCPUs (AMD EPYC).", "PBEsol bands of a bulk crystal, in VASP (8 atoms): 560 s on 32 vCPUs (AMD EPYC).", "RPBE relaxation of a bulk crystal, in VASP, 2 runs (8 atoms): 25 to 71 s each on 16 vCPUs (AMD EPYC).", "RPBE bands of a bulk crystal, in VASP (8 atoms): 476 s on 32 vCPUs (Intel Xeon).", "PBEsol bands with spin–orbit coupling of a bulk crystal, in VASP (8 atoms): 2,521 s on 32 vCPUs (AMD EPYC).", "PBEsol relaxation of a film, in VASP, 10 runs (24 to 25 atoms): 169 to 2,821 s each on 32 vCPUs (AMD EPYC, Intel Xeon).", "r²SCAN relaxation of a film, in VASP, 6 runs (24 to 25 atoms): 955 to 5,504 s each on 32 vCPUs (AMD EPYC, Intel Xeon).", "r²SCAN single point of a film, in VASP, 9 runs (24 to 25 atoms): 624 to 2,868 s each on 32 vCPUs (AMD EPYC, Intel Xeon).", "r²SCAN relaxation of a film, in VASP, which ended unfinished, 3 runs (24 to 25 atoms): 3,147 to 7,526 s each on 32 vCPUs (AMD EPYC, Intel Xeon).", "r²SCAN bands of a film, in VASP, 2 runs (24 to 25 atoms): 4,336 to 5,038 s each on 32 vCPUs (AMD EPYC).", "r²SCAN single point of a bulk crystal, in VASP (8 atoms): 308 s on 16 vCPUs (AMD EPYC).", "PBEsol bands of a film, in VASP, 2 runs (24 to 25 atoms): 1,896 to 3,048 s each on 32 vCPUs (AMD EPYC, Intel Xeon).", "PBEsol single point of a film, in VASP, 3 runs (24 to 25 atoms): 480 to 944 s each on 32 vCPUs (AMD EPYC, Intel Xeon).", "PBEsol single point of a bulk crystal, in VASP (8 atoms): 90 s on 16 vCPUs (Intel Xeon).", "RPBE bands of a film, in VASP, 2 runs (24 to 25 atoms): 1,721 to 2,400 s each on 32 vCPUs (AMD EPYC, Intel Xeon).", "RPBE single point of a film, in VASP, 3 runs (24 to 25 atoms): 449 to 718 s each on 32 vCPUs (AMD EPYC, Intel Xeon).", "RPBE single point of a bulk crystal, in VASP (8 atoms): 104 s on 16 vCPUs (Intel Xeon).", "r²SCAN relaxation of a molecule, in VASP, 2 runs (2 atoms): 21 to 35 s each on 16 vCPUs (AMD EPYC).", "r²SCAN single point of a molecule, in VASP (2 atoms): 20 s on 16 vCPUs (AMD EPYC).", "PBEsol relaxation of a molecule, in VASP, 2 runs (2 atoms): 8 to 25 s each on 16 vCPUs (AMD EPYC, Intel Xeon).", "PBEsol single point of a molecule, in VASP (2 atoms): 11 s on 16 vCPUs (AMD EPYC).", "RPBE relaxation of a molecule, in VASP, 2 runs (2 atoms): 7 to 18 s each on 16 vCPUs (AMD EPYC, Intel Xeon).", "RPBE single point of a molecule, in VASP (2 atoms): 19 s on 16 vCPUs (AMD EPYC)."]}